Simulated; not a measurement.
{"formula": "CePd2Ge2", "space_group": "I4/mmm", "property": "magnetic ground state among collinear orders", "method": {"name": "r²SCAN", "program": "dft", "known_error": "On compounds of Ce, Yb and the actinides in our tests, it told rightly whether a magnet has a net moment or is an antiferromagnet in 29 of 41, and gave moments to 30 of 43 that have no magnetic order."}, "notes": ["The moments are spins alone, and a site's is that within a sphere whose radius is about 0.4 of its atom's shortest bond.", "r²SCAN leaves the 4f electron of trivalent Ce at the Fermi level, which can make an insulator a metal. A partly filled 4f shell has several states in r²SCAN, and a calculation can end in one that is up to 0.1 eV per atom above the lowest.", "r²SCAN can give a metal moments that are too large, or that the real one lacks, and can choose the wrong order.", "The moment on Ce is the spin alone, without the orbital moment, which opposes the spin and is usually larger."], "caution": "Some of these results are doubtful; see the notes after them.", "values": {"magnetic_order": "antiferromagnetic", "kind_of_order_is_decided_in_this_method": true, "net_moment_μB_per_formula_unit": 0.0, "site_moments_μB": {"Ce": [0.96, -0.96]}}, "structure": {"cell": {"a": 4.348, "c": 10.078}, "sites": [["Ce", "2a", 0, 0, 0], ["Pd", "4d", 0, 0.5, 0.25], ["Ge", "4e", 0, 0, 0.3775]], "relaxed_in": "r²SCAN", "starting_structure": "a calculated one from the Materials Project"}, "measured": ["The measured magnetic order is antiferromagnetic, down to 1.8 K, by magnetic susceptibility and heat capacity, on a single crystal (Maurya et al., arXiv:1307.5662, 2013).", "The measured ordered moment of its Ce atoms is 0.85 μB, at 1.8 K, by neutron diffraction, on a polycrystal (quoted by Maurya et al., arXiv:1307.5662, 2013). In Ce the orbital moment opposes the spin and is often the larger, so the measured moment can't be compared with a calculated spin, and any nearness of the two is chance.", "A real order can be non-collinear, or repeat over a longer distance than any of the few arrangements that are calculated.", "An ordered moment that is measured by neutrons includes the orbital part, and in an antiferromagnet is lowered by zero-point fluctuations of the spins, while a calculated one is the spin within a sphere."], "ground_state": {"method": "r²SCAN", "program": "dft", "energy_above_hull_meV_per_atom": 0}, "notes_on_the_results": {"notes": ["By their coarse meshes of k-points, the list's energies can be several meV off.", "Learned potentials relaxed some other structures of this formula and put them higher, and DFT didn't calculate them, so one may still be lower.", "Spins are opposed in all of the Ce–Ce pairs at 4.35 Å and in half at 5.90 Å. The spins form alternating (110) layers, 3.1 Å apart.", "This is the lowest state found from five collinear starts. The list's distances and energies, per Ce, are from rougher runs with fewer k-points, on the structure relaxed from parallel spins. With the two compared states relaxed and with the full k-points, this state lies 23 meV per Ce below parallel spins. The list leaves out the state without moments, which lies at +231."]}}